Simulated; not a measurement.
{"formula": "BaMgCr2O8", "space_group": "P-3m1", "property": "orbital make-up of the electronic states", "method": {"name": "r²SCAN, with Löwdin's projections of the states", "program": "our DFT code", "known_error": "In our tests on 61 crystals, our DFT code and VASP agreed within 0.05 eV on a centre and 1 point on a share nine times in ten, but another choice of orbitals often changes a share by 10 to 60% of itself, and typically moves a centre by 0.1 eV, or by 0.3 for an early metal's d and 0.7 for a metal's p."}, "notes": ["Our DFT code projects the states on free atoms' orbitals, made orthogonal by Löwdin's method, and our own script averages over energy, so counts and shares are approximate.", "A shell's centre is the mean energy of the middle 80% of its filled states, over all its element's atoms, and its marks are the means around their 10% and 90% points. Its count includes its share of the bonds, so a formally empty shell has one too.", "What a shell has below the lowest energy that is counted, as in the 2s bands of N, O and F, is left out, so its count can be short.", "Energies are from the valence-band top, and states are counted down to −12 eV, or −17 for Ba 5p. A shell may have gaps between its marks, so its centre is a mean and needn't be a level. Weight in a distant band can pull a mark far out, and the centre too.", "The shares of the highest filled and the lowest empty state are means over any states that are degenerate with them. Those within 0.3 eV can differ, since a flatter band nearby can outweigh that state.", "The rest of the states lies in shells that aren't named, such as most elements' outer s, or in no orbital, as between the atoms. Most metals' empty p shells aren't projected on, so their neighbours' counts and shares take in part of that weight.", "The empty d shell of Ba is projected on for the shares, and not for the counts.", "The d shell of Ba is wide enough to take in part of the neighbours' states, so its weight in the filled states can be too high.", "These states are calculated without spin–orbit coupling, which would split Ba 5p.", "The remaining notes are on the crystal's structure and ground state.", "In a chromate or an alkali metal's vanadate, the gap in r²SCAN can be too wide, as four were by 15 to 23% in our tests."], "structure": {"cell": {"a": 5.441, "c": 7.231}, "sites": [["Ba", "1a", 0, 0, 0], ["Mg", "1b", 0, 0, 0.5], ["Cr", "2d", "1/3", "2/3", 0.2488], ["O", "2d", "1/3", "2/3", 0.0237], ["O", "6i", 0.1681, 0.8319, 0.3195]], "relaxed_in": "r²SCAN", "starting_structure": "a calculated one from the Alexandria database"}, "values": {"filled_shells": {"Ba 5p": {"electrons_per_atom": 5.9, "centre_eV": -10.32, "lower_mark_eV": -10.4, "upper_mark_eV": -9.6}, "Cr 3d": {"electrons_per_atom": 3.9, "centre_eV": -3.79, "lower_mark_eV": -4.5, "upper_mark_eV": -3.1}, "O 2p": {"electrons_per_atom": 4.8, "centre_eV": -2.23, "lower_mark_eV": -4.2, "upper_mark_eV": -0.5}}, "shares_within_0.3_eV_of_the_valence_band_top_percent": {"O 2p": 99, "the rest": 1}, "shares_within_0.3_eV_of_the_conduction_band_bottom_percent": {"Cr 3d": 54, "O 2p": 39, "Ba 5d": 1, "the rest": 6}, "shares_of_the_highest_filled_state_percent": {"O 2p": 100}, "shares_of_the_lowest_empty_state_percent": {"Cr 3d": 57, "O 2p": 34, "Ba 5d": 4, "the rest": 4}}, "ground_state": {"method": "r²SCAN", "program": "our DFT code", "energy_above_hull_meV_per_atom": 5, "magnetic_order": "none"}, "notes_on_the_results": {"notes": ["The highest energy at which Ba 5p holds most of the states is −10.19 eV, and the next band begins 5.15 eV above that."]}, "run_times": {"this_property": ["Our DFT code, r²SCAN single point with density of states, 2 runs (12 atoms, 144 k-points, 1,152-point k-mesh for the density of states): 7 to 12 s each on 16 vCPUs (AMD EPYC).", "Of these, the runs added for the analysis of the shells (methods run: r²SCAN) used 1.9 vCPU-minutes.", "Of these, the runs added for the analysis of the band edges (methods run: r²SCAN) used 3.2 vCPU-minutes.", "A calculation may also rest on runs that weren't added for it."]}}